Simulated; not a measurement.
{"formula": "Y2Ge2O7", "space_group": "C2/m", "property": "large polarons", "method": {"name": "r²SCAN, by Fröhlich's model and Feynman's solution of it, from the band masses, the Born charges and the vibrations at Γ", "program": "dft", "known_error": "In our tests on six simple semiconductors and halides, the electrons' coupling lay within 20% of the value that follows from measurements in five (listed by Devreese, arXiv:cond-mat/0004497) and was half of it in CuCl (whose measured phonon we took from memory), and holes, edges of d or f bands and compounds of Pb, Bi or Po weren't tested."}, "notes": ["Masses are in electron masses, at the polar phonons' energy from each band edge, and α is the Fröhlich coupling. The model leaves out short-range forces, which can trap a carrier whatever its α.", "Here k is in the reciprocal vectors of the cell that is given.", "The remaining notes are on the crystal's structure and ground state.", "The gap in r²SCAN is typically 20 to 30% too narrow, by our tests."], "caution": "Some of these results are doubtful; see the notes after them.", "structure": {"cell": {"a": 7.004, "b": 9.136, "c": 4.956, "beta": 102.1}, "sites": [["Y", "4g", 0, 0.3058, 0], ["Ge", "4i", 0.2286, 0, 0.4104], ["O", "2c", 0, 0, 0.5], ["O", "4i", 0.3972, 0, 0.7241], ["O", "8j", 0.2399, 0.1578, 0.2139]], "relaxed_in": "r²SCAN", "starting_structure": "a calculated one from the Alexandria database"}, "values": {"electron_frohlich_coupling": 2.99, "electron_polaron_binding_meV": 146, "electron_polaron_mass_m_e": 0.85, "hole_frohlich_coupling": 9.66, "hole_polaron_binding_meV": null, "hole_polaron_mass_m_e": null, "mean_longitudinal_polar_phonon_meV": 47}, "ground_state": {"method": "r²SCAN", "program": "dft", "energy_above_hull_meV_per_atom": 23, "magnetic_order": "none"}, "notes_on_the_results": {"notes": ["ε∞ is 3.27 and ε₀ is 14.6, and 1/ε∞ − 1/ε₀, as a mean over directions, is 0.234. The longitudinal polar modes that screen most lie between 8 and 105 meV. One mean stands for them only roughly.", "Electrons, at Γ: the conductivity mass is 0.46, and α uses ⟨√m⟩² = 0.46. Summed over the polar modes, α is 2.99, and with a mean phonon of 47 meV the length √(ħ/2mω) is 13.3 Å. The polaron is bound by 146 meV, and its mass is 0.85.", "Holes, at Γ: the conductivity mass is 3.1, and α uses ⟨√m⟩² = 4.4. Summed over the polar modes, α is 9.66, and with a mean phonon of 45 meV the length √(ħ/2mω) is 4.4 Å. The polaron is bound by 577 meV, and its mass is 2200. With the band's anisotropy, the coupling is taken to add to the polaron's mass as α = 14.63 would in a round band. By direction and band, the masses run from about 0.98 to 12 or more, so one mass stands for them only roughly. The polaron's binding and mass count as no value, since so strongly coupled a carrier may well trap itself and hop, which a large polaron's model doesn't describe. Another valley at the zone-boundary point k = (0.5, 0.5, −0.5), 0.13 eV further from the gap, is left out.", "The remaining notes are on the crystal's structure and ground state.", "The crystal lies 23 meV per atom above another structure of this formula, one from the Materials Project in space group Fd-3m.", "Another structure of this formula, a measured one (COD 2016209) in space group P4_32_12, lies 14 meV per atom below the crystal."]}, "run_times": {"this_property": ["r²SCAN DFPT Γ-point phonons, permittivity and Born charges with their ground state (11 atoms, 60 k-points, further k-points of its own for the field's response): 21 s on 16 vCPUs (AMD EPYC).", "r²SCAN single point with band energies, 4 runs (11 atoms, 60 k-points): from 9 s (bands at 22 k-points) to 18 s (bands at 105 k-points) on 4 vCPUs (AMD EPYC), summing to 45 s.", "Together these used 8.6 vCPU-minutes."]}}